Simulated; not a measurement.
{"material": "5 layers of BN, stacked as Ab Ca Bc Cb Ba", "series": ["5 layers of BN: the stacking changes"], "method": "Plane-wave PAW DFT in VASP, with static nuclei and a dipole correction, for a free-standing stack. It's relaxed in r²SCAN+rVV10 at 550 eV and 15×15 k-points, and again in each of rev-vdW-DF2, optB86b-vdW and LDA, on that method's own lattice. The lattice is the lone layer's. HSE06-D3(BJ) gives single points on the r²SCAN+rVV10 structures, at 450 eV and 12×12 k-points. Levels are generalised Kohn–Sham ones, on the mesh and the lines of symmetry, or for HSE06 on its mesh and at the main method's edges and valleys. Spin–orbit coupling is left out unless it's named, and starts with spin were tried in r²SCAN+rVV10. Each layer's type of structure is assumed, and it may never have been made in that form. The stacking is chosen, and keeps its threefold symmetry. It needn't be the lowest. The FFT grids are set by hand, so that compared runs share them, and VASP warns wherever one is under its accurate size.", "definitions": "A stacking's letters are its planes' sites from the bottom, with capitals for the anions and a space between layers. Two layers are parallel if the sites run the same way from the first plane of each to its second. The binding energy is against the layers alone on the same lattice, per area of one interface, and a spacing is between the facing planes of atoms. The potential's step is the electrostatic potential in the vacuum above less that below, and so is positive where the dipole points up. An electron's vacuum level is that much higher below than above. The polarisation is the dipole per area, which is ε₀ times the step. The moved electrons are those that cross the middle of a gap as the layers are put together.", "known_errors": ["Against measurements, r²SCAN+rVV10's mean absolute error, as a share of their mean, is 16% for the steps of BN's and four dichalcogenides' parallel stacks of 2 to 6 layers (chiefly Wang et al., arXiv:2108.07659, and Cao et al., arXiv:2407.20303; 14 values, mostly too low; 18% in changes between like cases, with 13 of 16 the right way; mark met); 0.3% for hexagonal layers' lattice constants, against their bulk crystals' (11 values, mostly too high; 2.2% in changes between like cases, with 53 of 53 the right way; mark met); 1.6% for the distances between layers' middles, against their bulk crystals' (13 values, mostly too high; 3.4% in changes between like cases, with 67 of 67 the right way; mark met). The marks are our own, and were set beforehand.", "r²SCAN+rVV10's steps are 10% off measured ones in bilayers and 20% in thicker stacks, for BN and dichalcogenides. It puts MoS₂'s above those of WS₂, MoSe₂ and WSe₂, where the one study of all four puts it lowest.", "The LDA has no long-range dispersion. Its binding energies in an early sample of bilayers differ from r²SCAN+rVV10's by 34% (144 cases, mostly below, and 50% at worst).", "Band edges and gaps weren't checked against measurements. These methods' gaps, HSE06's included, are usually under a free layer's quasiparticle gap."], "layers": [{"layer": "BN", "structure": "a flat honeycomb", "r²SCAN+rVV10": {"own_lattice_constant_A": 2.498, "strain_percent": 0.0, "size_of_its_own_step_V": 0.0}}], "each_layer_against_the_one_below": ["parallel", "parallel", "antiparallel", "parallel"], "lattice_constant_A": {"r²SCAN+rVV10": 2.498, "rev-vdW-DF2": 2.509, "optB86b-vdW": 2.51, "LDA": 2.489}, "binding_energy_meV_per_A2": {"r²SCAN+rVV10": 21.49, "LDA": 10.24}, "spacings_from_the_bottom_A": {"r²SCAN+rVV10": [3.277, 3.261, 3.269, 3.275], "rev-vdW-DF2": [3.272, 3.258, 3.271, 3.269], "optB86b-vdW": [3.258, 3.247, 3.259, 3.255], "LDA": [3.228, 3.228, 3.248, 3.223]}, "potential's_step_mV": {"r²SCAN+rVV10": -124.2, "rev-vdW-DF2": -141.6, "optB86b-vdW": -145.9, "LDA": -147.6, "HSE06-D3(BJ)": -117.8}, "methods_agree_on_its_sign": "yes", "polarisation_pC_per_m": {"r²SCAN+rVV10": -1.1, "rev-vdW-DF2": -1.254, "optB86b-vdW": -1.292, "LDA": -1.307, "HSE06-D3(BJ)": -1.043}, "rise_of_the_mean_potential_at_the_atoms_from_each_layer_to_the_next_mV": {"r²SCAN+rVV10": [-93.9, -119.5, -1.9, 91.1], "rev-vdW-DF2": [-108.2, -137.1, -1.4, 105.0], "rev-vdW-DF2 with spin–orbit coupling": [-108.2, -137.0, -1.4, 105.0], "optB86b-vdW": [-117.8, -141.5, -1.0, 114.4], "LDA": [-131.3, -145.4, 0.1, 129.0], "HSE06": [-91.2, -114.7, -1.0, 89.4]}, "electrons_moved_up_across_each_gap_1e12_per_cm2": {"r²SCAN+rVV10": [2.94, 3.22, 0.0, -2.97]}, "gap_eV": {"r²SCAN+rVV10": 4.824, "rev-vdW-DF2": 4.191, "rev-vdW-DF2 with spin–orbit coupling": 4.191, "optB86b-vdW": 4.2, "LDA": 4.058, "HSE06": 5.561}, "valence_and_conduction_edges_against_the_vacuum_above_eV": {"r²SCAN+rVV10": [-5.993, -1.169], "rev-vdW-DF2": [-5.924, -1.733], "rev-vdW-DF2 with spin–orbit coupling": [-5.924, -1.733], "optB86b-vdW": [-5.886, -1.686], "LDA": [-6.0, -1.942], "HSE06": [-6.53, -0.969]}, "their_places": {"r²SCAN+rVV10": ["0.93 of the way from Γ to K, with 0%, 4%, 44%, 46% and 6% on the layers from the bottom", "M, with 29%, 36%, 25%, 9% and 2% on the layers from the bottom"], "rev-vdW-DF2 with spin–orbit coupling": ["0.93 of the way from Γ to K, with 0%, 4%, 44%, 47% and 5% on the layers from the bottom", "M, with 33%, 35%, 23%, 8% and 1% on the layers from the bottom"], "HSE06": ["0.93 of the way from Γ to K, with 0%, 5%, 43%, 46% and 6% on the layers from the bottom", "M, with 28%, 34%, 26%, 10% and 2% on the layers from the bottom"]}, "r²SCAN+rVV10_structure": {"cell_A": [[2.1632, -1.2489, 0.0], [2.1632, 1.2489, 0.0], [0.0, 0.0, 27.0]], "fractional_positions": {"N": "0.0000 0.0000 0.2577; 0.6667 0.6667 0.3791; 0.3333 0.3333 0.4999; 0.6667 0.6667 0.6210; 0.3333 0.3333 0.7423", "B": "0.3333 0.3333 0.2578; 0.0000 0.0000 0.3791; 0.6667 0.6667 0.4999; 0.3333 0.3333 0.6210; 0.0000 0.0000 0.7422"}}, "run_times": ["r²SCAN+rVV10 relaxation in VASP, 3 runs (2 atoms): 38 to 86 s each on 8 vCPUs (AMD EPYC).", "r²SCAN+rVV10 relaxation in VASP (10 atoms): 484 s on 16 vCPUs (Intel Xeon).", "r²SCAN+rVV10 single point and bands in VASP (10 atoms): 185 s on 32 vCPUs (AMD EPYC).", "rev-vdW-DF2 relaxation in VASP, 3 runs (2 to 10 atoms): 40 to 483 s each on 8 vCPUs (AMD EPYC).", "rev-vdW-DF2 single point and bands in VASP (10 atoms): 96 s on 16 vCPUs (AMD EPYC).", "rev-vdW-DF2 single point and bands with spin–orbit coupling in VASP (10 atoms): 225 s on 32 vCPUs (AMD EPYC).", "optB86b-vdW relaxation in VASP, 3 runs (2 to 10 atoms): 53 to 518 s each on 8 vCPUs (AMD EPYC).", "optB86b-vdW single point and bands in VASP (10 atoms): 116 s on 16 vCPUs (AMD EPYC).", "LDA relaxation in VASP, 3 runs (2 to 10 atoms): 17 to 376 s each on 8 vCPUs (AMD EPYC).", "LDA single point and bands in VASP (10 atoms): 58 s on 16 vCPUs (Intel Xeon).", "r²SCAN+rVV10 single points with spin in VASP (10 atoms): 515 s on 16 vCPUs (AMD EPYC).", "r²SCAN+rVV10 single points of the layers, together and alone, in VASP (10 atoms): 347 s on 16 vCPUs (AMD EPYC).", "HSE06-D3(BJ) single point in VASP (10 atoms): 539 s on 32 vCPUs (AMD EPYC)."]}